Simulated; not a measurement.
{"material": "amorphous Hf₇₀Ta₃₀ oxide", "nominal_atomic_percent": {"Hf": 22.22, "O": 68.25, "Ta": 9.52}, "how_its_cells_were_made": "The learned potential PET-MAD-S 1.6 cooled 6 melts of about 104 atoms (starting temperature 4400 to 4500 K) at 96 to 99 K/ps, with its pressure corrected to DFT's, to 45% of their starting temperature, and then to 300 K in a few ps. VASP, in r²SCAN+rVV10 without spin, then relaxed each glass's atoms and volume at 0 K. Springs kept the hot anions from pairing. So fast a quench leaves more disorder than a real glass has, and the composition may really crystallise or unmix.", "cells": 6, "density": {"method": "The volume that VASP's r²SCAN+rVV10 gave after the learned potential's quench.", "known_error": "It was 4% from the measured density (root mean square) in 45 oxide glasses and dense films.", "g_per_cm3": 8.83}, "thermal_conductivity": {"method": "Calculated by the harmonic theory of Allen and Feldman, in r²SCAN+rVV10 without spin, by our plane-wave PAW DFT code. That relaxed each cell's atoms again at its volume, to 0.003 eV/Å, and found its force constants by perturbation theory, at 500 eV and Γ. They were interpolated to 4×4×4 wavevectors, with the long-ranged forces of the Born charges. A mode's diffusivity sums its couplings to the others by the heat flux, and we gave that sum's delta function a Gaussian's standard deviation of 1.1 meV, which is four spacings of the lower half of the modes. The modes have Bose–Einstein statistics, and the structure is frozen at every temperature. Anharmonicity, the long free paths of sound waves, any electrons' heat and a film's interfaces are left out.", "known_error": "It usually reads low, and it failed its check on films. For about 55 bulk oxide glasses at room temperature, it gave a median 0.8 of the measured value, and 0.65 to 1.1 for eight in ten. About a quarter of those were measured as diffusivities, which we multiplied by our own heat capacities. For 19 oxide and nitride films the median was 0.8 too, but that range was 0.5 to 1.6, and it predicted the changes between one laboratory's films no better than assuming none. In–Zn and In–Ga–Zn oxides read 0.45 to 0.75, and no oxide of Hf or Zr could be checked. Other temperatures are nearly unchecked, and the cold values can be much lower still, as Si₃N₄'s was at 100 K.", "numerical_tests": "In tests on three to fourteen oxide cells each, other k-points, a higher cutoff or HSE06 moved the value at 300 K by under 2%. Twice the atoms moved Al₂O₃'s by 2%, and SiO₂'s by −1 ± 8%. VASP's force constants, with our own sum, agreed within 3% in two cells.", "cautions": ["Some of these results are doubtful; see the notes after them."], "at_300_k_w_per_m_k": 0.796, "its_standard_error_over_the_cells": 0.02, "by_cell_at_300_k_w_per_m_k": {"1": 0.807, "2": 0.762, "3": 0.76, "4": 0.752, "5": 0.842, "6": 0.855}, "thermal_diffusivity_at_300_k_mm2_per_s": 0.326, "by_temperature_w_per_m_k": {"100 K": 0.394, "150 K": 0.54, "200 K": 0.652, "250 K": 0.735, "300 K": 0.796, "400 K": 0.874, "500 K": 0.919, "600 K": 0.946}, "notes_on_the_results": {"cautions": ["In cells 2, 3, 5 and 6, some interpolated modes away from Γ are imaginary, and are left out."]}}, "minimum_thermal_conductivity": {"method": "Cahill and Pohl's formula, for comparison, with the speeds of sound from Voigt's averages of VASP's r²SCAN+rVV10 elastic constants. For those a learned potential proposed how the ions follow a strain.", "known_error": "For about 75 oxides and nitrides, the value at 300 K was a median 1.0 times the measured one, and 0.7 to 1.6 for eight in ten. Such cells' Young's moduli average about a fifth under the measured ones, so the speeds are probably a tenth low.", "longitudinal_and_transverse_speeds_km_per_s": [4.57, 2.39], "at_300_k_w_per_m_k": 0.87, "at_high_temperature_w_per_m_k": 0.95}, "thermodynamics": {"method": "Our harmonic sums over the same r²SCAN+rVV10 modes of our DFT code, at constant volume.", "known_error": "They weren't checked against measurements. They leave out anharmonicity, expansion, the glass transition and the configurational entropy.", "heat_capacity_j_per_g_k": {"100 K": 0.119, "150 K": 0.175, "200 K": 0.219, "250 K": 0.252, "300 K": 0.276, "400 K": 0.308, "500 K": 0.326, "600 K": 0.338}, "vibrational_entropy_at_300_k_j_per_k_and_mole_of_atoms": 20.4, "zero_point_energy_mev_per_atom": 68.8}, "vibrations": {"method": "Our sums over the same harmonic r²SCAN+rVV10 modes and Allen–Feldman diffusivities of our DFT code, with the cells pooled. A participation ratio is 1 where all atoms share a mode's energy equally.", "known_error": "They weren't checked against measurements. In four cells of various glasses, VASP's wavenumbers agreed within about 5 cm⁻¹ (root mean square). So small a cell describes the lowest band poorly, and overstates a localised mode's participation ratio.", "columns": ["per cent of the modes", "their mean diffusivity in mm²/s", "per cent of the conductivity at 300 K", "their mean participation ratio at Γ", "per cent of the infrared intensity at Γ, by the Born charges of every cell"], "by_wavenumber_per_cm": {"0 to 100": [10.7, 0.511, 22.1, 0.23, 0.9], "100 to 200": [19.1, 0.341, 25.4, 0.3, 5.2], "200 to 300": [15.1, 0.252, 13.8, 0.34, 16.0], "300 to 400": [13.5, 0.309, 13.5, 0.33, 23.5], "400 to 500": [12.9, 0.282, 10.3, 0.3, 17.8], "500 to 600": [10.5, 0.276, 6.9, 0.25, 14.8], "600 to 700": [7.8, 0.296, 4.5, 0.24, 10.7], "700 to 800": [5.5, 0.321, 2.7, 0.22, 6.4], "800 to 900": [3.7, 0.171, 0.8, 0.12, 3.5], "900 to 1000": [1.2, 0.064, 0.1, 0.05, 1.3], "1000 to 1100": [0.1, 0.012, 0.0, 0.02, 0.1]}}, "dielectric_response": {"method": "Perturbation theory in r²SCAN+rVV10 by our DFT code, on a shifted 2×2×2 mesh, with the ions' part from the harmonic modes at Γ. One soft mode can dominate that part in a cell, so these are medians over every cell.", "known_error": "These weren't themselves checked against measurements. In 356 oxide cells both constants were a median 2% above those of a method in VASP, whose static constant erred by about 25% against measured oxides. That one was 1.6 to 1.8 times too high for five of nine films with much La or Zr, and only 0.4 to 0.6 of the four highest measured constants, those of Nb₂O₅, SrTa₂O₆, LaLuO₃ and a bismuth borate.", "electronic_dielectric_constant": 4.36, "static_dielectric_constant": 20.2, "mean_born_charges_e": {"Hf": 5.12, "O": -2.48, "Ta": 5.95}}, "run_times": ["r²SCAN+rVV10 relaxation, perturbation theory with a field and Allen–Feldman sums in our DFT code, 6 runs (101 to 104 atoms): 820 to 935 s each on 16 vCPUs (AMD EPYC)."]}